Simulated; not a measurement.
{"formula": "Y5Au2Te2", "space_group": "Cmce", "property": "electric field gradients and quadrupole couplings", "method": {"name": "r²SCAN+rVV10", "program": "dft", "known_error": "These runs use the DFT code's usual PAW data, as the ground state did."}, "notes": ["The gradients are for atoms at rest. Vzz is the tensor's principal value of largest size. A coupling is the size of eQVzz/h, for the isotope's tabulated quadrupole moment Q (Stone, IAEA, INDC(NDS)-0833, 2021). A site's number counts its element's sites in the structure's order.", "Spin–orbit coupling is left out, which can move the gradients at and beside Au and Te. In our tests it moved some heavy elements' by next to nothing, and Bi's in Bi₂Se₃ by over half.", "The gradients are those of the magnetic state, whose order, uneven filling of the orbitals or slight distortion can give a site a gradient or an asymmetry that the structure's symmetry forbids. Where it makes a site's atoms differ, the largest is given. An NQR line leaves out the hyperfine field of that order, which would split it."], "caution": "Some of these results are doubtful; see the notes after them.", "values": {"sites": {"Y1": {"Vzz_1e21_V_per_m2": 11.4, "asymmetry": 0.17}, "Y2": {"Vzz_1e21_V_per_m2": -1.82, "asymmetry": 0.75}, "Au": {"Vzz_1e21_V_per_m2": 8.81, "asymmetry": 0.18, "Vzz_axis": "at 43° to its shortest bond (to Y)", "isotope": "197Au", "quadrupole_coupling_size_MHz": 116, "highest_NQR_line_MHz": 58.6}, "Te": {"Vzz_1e21_V_per_m2": -3.29, "asymmetry": 0.11}}}, "structure": {"cell": {"a": 15.379, "b": 7.957, "c": 7.898}, "sites": [["Y", "4a", 0, 0, 0], ["Y", "16g", 0.1232, 0.1621, 0.3403], ["Au", "8f", 0, 0.1355, 0.6336], ["Te", "8d", 0.206, 0, 0]], "relaxed_in": "r²SCAN+rVV10", "starting_structure": "a calculated one from the Alexandria database"}, "ground_state": {"method": "r²SCAN+rVV10", "program": "dft", "energy_above_hull_meV_per_atom": 0, "magnetic_order": "ferromagnetic", "kind_of_order_is_decided_in_this_method": false}, "notes_on_the_results": {"notes": ["By Löwdin's projections in the DFT code, Au's d orbitals hold 9.48 electrons, and dxy + dx²−y² − (dxz + dyz)/2 − dz² is 0.00, with z along the axis of Vzz. These counts move charge from anions to cations, so they compare only between sites with like neighbours, and to about 0.03 electron. A positive imbalance makes Vzz more positive, but uneven p orbitals, which aren't counted, often outweigh it.", "The gradient at Au is less sure than the known error says. Those of linear gold(I) were 11 to 38% too small, and those of square-planar gold(III) up to 1.9 mm/s off, most of all where the measured one is near zero.", "At Y1, Y2 and Te, a coarser mesh of k-points may change the gradient by up to a quarter, or by 0.04 × 10²¹ V/m² where it is small.", "The remaining notes are on the crystal's structure and ground state.", "The magnetic order is undecided, since the lowest states are too close to rank with confidence. DFT often gives a metal weak moments that the real one lacks, so this one's may not be real."]}, "run_times": {"this_property": ["r²SCAN+rVV10 single point with electric field gradients (18 atoms, 448 k-points, spin-polarised): 4.1 min on 16 vCPUs (Intel Xeon).", "r²SCAN+rVV10 single point with electric field gradients on a coarser k-mesh as a check (18 atoms, 200 k-points, spin-polarised): 2.7 min on 16 vCPUs (Intel Xeon).", "r²SCAN+rVV10 single point (18 atoms, 200 k-points, spin-polarised): 79 s on 16 vCPUs (AMD EPYC).", "Together these used 2.2 vCPU-hours."]}}